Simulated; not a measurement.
{"formula": "Hf3Ni2Zn3", "space_group": "P-62m", "property": "Bader charges", "method": {"name": "r²SCAN, with Bader's analysis of the density", "program": "our DFT code", "known_error": "In our tests on over 100 crystals, our DFT code's and VASP's mean charges of an element differed by 0.01 e in the median, and by about 0.3 e at most, in perchlorates, where our DFT code's match a calculation with all the electrons."}, "notes": ["A Bader charge is not an oxidation state: in a salt it's usually smaller, and in an alloy it also counts how the atoms share the space.", "Our own script averages the atoms' charges, and gives any maximum of the density on a bond between two like atoms of a non-metal or metalloid to those atoms.", "Electrons between the atoms, as in an electride, count as an atom's unless the density has a maximum there.", "The values leave out spin–orbit coupling."], "values": {"mean_charges_e": {"Hf": 1.51, "Ni": -1.43, "Zn": -0.56}, "mean_basin_volumes_Å3": {"Hf": 14.4, "Ni": 16.7, "Zn": 17.7}}, "structure": {"cell": {"a": 6.697, "c": 3.341}, "sites": [["Hf", "3f", 0.4161, 0, 0], ["Ni", "2d", "1/3", "2/3", 0.5], ["Zn", "3g", 0.7695, 0, 0.5]], "relaxed_in": "r²SCAN", "starting_structure": "a calculated one from the Alexandria database"}, "ground_state": {"method": "r²SCAN", "program": "our DFT code", "energy_above_hull_meV_per_atom": 39, "magnetic_order": "none"}, "run_times": {"this_property": ["Our DFT code, r²SCAN single point with Bader charges (8 atoms, 960 k-points): 65 s on 4 vCPUs (AMD EPYC)."]}}